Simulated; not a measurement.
{"material": "amorphous Zn₇₉Ga₂₁ oxide", "family": "amorphous oxide semiconductors", "design": {"base": "Zn", "second": "Ga", "second_percent": 21, "third": null, "third_percent": 0, "fourth": null, "fourth_percent": 0}, "nominal_atomic_percent": {"Ga": 9.98, "O": 52.49, "Zn": 37.53}, "method": "One cell of this glass, which learned potentials quenched from the melt and DFT then relaxed. One cell's values scatter about the glass's. Springs kept the hot anions from pairing. So fast a quench leaves more disorder than a real glass has, and the composition may really crystallise or unmix. VASP then calculated the cells in r²SCAN+rVV10 at one k-point, without spin. A cell counts as relaxed if no force is over 0.15 eV/Å. A learned potential proposes how the ions follow a strain or a field, and directions in which it slides are pinned. That can leave one cell's modulus a fifth too high. The moduli are Voigt's averages, an upper bound. Neighbours are counted within 1.32 times the cation's usual distance to its three nearest anions, and their means are over the cations. The mean bond length averages each kind of bond's median. The formation energy is from the elements' crystals and molecules, whose runs had their own cutoff and k-meshes, with no correction. The electrons' responses are plain r²SCAN's. ε∞ is from our DFT code, by perturbation theory on a 3×3×3 mesh, with the cells as VASP had relaxed them. The ions' part of κ is VASP's, with Born charges from a finite field at one k-point. The spectrum is VASP's, of independent electrons on a 3×3×3 mesh, with the empty bands raised by HSE06's shift. Tauc's line is fitted where α is 30,000 to 200,000 per cm, and no gap is given where it ends well below the cells' lowest transitions. The index is at 633 nm, from our DFT code's ε∞, with that spectrum's dispersion.", "check_against_measurements": {"summary": "Against measurements on dense films and bulk glasses of oxides and oxynitrides, this method's mean error, and its root-mean-square error in a change, were: density 1% low and 5% (45 cases); Young's modulus 18% low and 21% (29 cases); index 1% high and 3% (34 cases); dielectric constant κ 3% low and 37% (76 cases); Tauc gap 13% low and 23% (31 cases, and 1 with no value). Over amorphous materials of all sorts, they were 1% high and 2% for 50 bond lengths, and 1% high and 13% for 53 coordination numbers. No formation energy or thermal conductivity was compared. Those cases had ε∞ from VASP's finite field at one k-point, so the index and κ with our DFT code's ε∞ haven't been compared with measurements.", "properties": {"density": {"bar": "met", "least_change_taken_as_resolved": "12%"}, "Young's modulus": {"bar": "missed, with an error in a change of 21% (23% among films), against a bar of 11% and 64% for predicting no change", "least_change_taken_as_resolved": "26%"}, "refractive index": {"bar": "missed, with an error in a change of 4.1% among films, against a bar of 3.5% and 19% for predicting no change", "least_change_taken_as_resolved": "7%"}, "dielectric constant κ": {"bar": "missed, with an error in a change of 37% (45% among films), against a bar of 15% and 90% for predicting no change", "least_change_taken_as_resolved": "57%"}, "mean bond length": {"bar": "missed, with an error in a change of 2.7% among films, against a bar of 2% and 22% for predicting no change", "least_change_taken_as_resolved": "4%"}, "mean coordination number": {"bar": "missed, with an error in a change of 13% (15% among films), against a bar of 10% and 69% for predicting no change", "least_change_taken_as_resolved": "17%"}}}, "atoms_in_the_cell": {"Ga": 10, "O": 53, "Zn": 38}, "density_g_per_cm3": 5.351, "youngs_modulus_gpa": 86.289, "mean_coordination": 4.062, "mean_bond_length_angstrom": 1.951, "formation_energy_ev_per_atom": -1.638, "static_dielectric_constant": 13.754, "refractive_index": 2.069, "bulk_modulus_gpa": 97.25, "shear_modulus_gpa": 31.909, "electronic_dielectric_constant": 4.036, "hse06_gap_between_levels_at_gamma_ev": 2.516, "failures": [], "structure_from_the_learned_potential": {"cubic_cell_side_angstrom": 10.823, "positions_angstrom": {"Ga": [[0.178, 4.005, 2.423], [5.182, 8.544, 2.433], [6.672, 3.128, 4.946], [1.231, 6.823, 8.731], [7.996, 9.894, 1.786], [6.563, 8.235, 10.235], [4.125, 4.872, 8.391], [0.601, 6.334, 5.443], [2.599, 10.263, 3.063], [10.712, 0.922, 6.566]], "O": [[5.697, 8.983, 8.743], [1.313, 0.03, 7.231], [7.048, 0.627, 1.442], [10.766, 5.073, 3.975], [4.519, 6.457, 7.592], [10.259, 7.542, 1.957], [3.505, 4.973, 10.161], [9.462, 1.661, 0.182], [8.015, 9.192, 0.053], [4.334, 10.231, 2.385], [2.419, 7.765, 9.79], [7.002, 3.038, 6.728], [2.519, 0.518, 4.567], [7.154, 7.477, 5.971], [9.571, 1.136, 7.962], [5.521, 4.601, 4.846], [8.941, 8.932, 7.808], [4.282, 2.178, 1.235], [1.721, 4.108, 1.447], [8.702, 4.015, 9.213], [0.964, 4.964, 8.853], [6.947, 9.01, 2.985], [5.657, 1.773, 4.215], [8.398, 3.021, 4.262], [6.786, 10.49, 6.103], [2.982, 3.109, 4.201], [7.037, 1.066, 8.784], [1.512, 2.283, 9.225], [5.373, 7.766, 0.742], [3.165, 3.943, 7.153], [7.561, 5.991, 3.256], [4.228, 1.153, 7.118], [2.467, 6.083, 4.893], [4.485, 5.146, 1.984], [9.905, 0.174, 5.146], [2.936, 7.616, 1.89], [6.84, 4.038, 0.591], [7.156, 6.739, 9.314], [0.056, 2.202, 2.902], [9.757, 4.721, 1.271], [1.356, 7.257, 6.96], [5.485, 3.758, 9.007], [10.115, 7.631, 4.839], [9.527, 10.47, 2.62], [10.799, 10.191, 10.354], [3.644, 9.069, 6.782], [1.537, 9.02, 3.968], [1.784, 10.765, 1.479], [4.879, 7.606, 4.008], [3.198, 10.504, 9.756], [10.338, 7.039, 9.534], [0.34, 2.717, 6.055], [9.935, 5.558, 6.522]], "Zn": [[10.387, 9.431, 4.128], [9.664, 3.994, 5.326], [4.033, 1.606, 5.19], [10.726, 0.625, 1.371], [5.54, 1.125, 2.457], [6.901, 9.118, 4.875], [6.44, 5.147, 2.089], [9.339, 6.474, 3.32], [1.36, 3.471, 7.567], [8.009, 10.569, 7.581], [7.64, 0.92, 10.516], [6.308, 6.329, 4.67], [3.672, 4.47, 5.381], [4.934, 3.639, 0.128], [1.694, 9.466, 10.579], [2.675, 0.922, 8.311], [1.188, 7.782, 2.391], [3.357, 3.559, 2.384], [3.47, 0.628, 0.542], [8.3, 2.568, 8.005], [9.211, 1.364, 3.76], [9.832, 5.305, 8.446], [1.335, 2.143, 4.377], [3.322, 7.234, 6.252], [5.179, 10.228, 7.007], [3.763, 8.805, 8.793], [9.587, 8.925, 9.573], [8.709, 3.414, 0.363], [2.115, 9.806, 5.85], [6.268, 7.352, 7.658], [5.662, 2.189, 7.857], [9.051, 7.57, 6.505], [3.708, 6.581, 0.433], [10.735, 1.168, 9.542], [3.561, 6.341, 3.283], [6.989, 4.901, 9.592], [10.122, 6.385, 0.464], [1.77, 3.923, 10.371]]}}, "structure_relaxed_by_dft": {"cubic_cell_side_angstrom": 10.773, "positions_angstrom": {"Ga": [[0.178, 4.003, 2.395], [5.043, 8.471, 2.462], [6.638, 3.1, 4.919], [1.235, 6.885, 8.583], [7.912, 9.827, 1.818], [6.531, 8.221, 10.206], [4.128, 4.884, 8.31], [0.624, 6.369, 5.381], [2.537, 10.216, 3.186], [10.69, 0.921, 6.562]], "O": [[5.693, 8.961, 8.696], [1.269, 10.754, 7.321], [7.001, 0.635, 1.477], [10.74, 5.078, 3.936], [4.531, 6.453, 7.474], [10.226, 7.535, 1.871], [3.508, 4.958, 10.081], [9.404, 1.619, 0.186], [7.968, 9.224, 0.044], [4.27, 10.2, 2.456], [2.426, 7.721, 9.737], [6.998, 3.109, 6.701], [2.393, 0.478, 4.695], [7.142, 7.456, 5.937], [9.515, 1.148, 7.936], [5.488, 4.572, 4.749], [8.894, 8.905, 7.764], [4.25, 2.137, 1.212], [1.712, 4.156, 1.406], [8.713, 4.018, 9.201], [1.027, 5.014, 8.711], [6.84, 8.914, 2.982], [5.596, 1.732, 4.261], [8.355, 3.021, 4.209], [6.779, 10.494, 6.055], [2.946, 3.06, 4.148], [6.98, 1.081, 8.747], [1.499, 2.304, 9.18], [5.33, 7.743, 0.747], [3.207, 3.864, 7.105], [7.522, 5.986, 3.212], [4.205, 1.157, 7.134], [2.475, 6.04, 4.898], [4.457, 5.09, 1.945], [9.878, 0.19, 5.132], [2.972, 7.579, 1.905], [6.806, 3.971, 0.604], [7.162, 6.725, 9.304], [0.044, 2.19, 2.85], [9.681, 4.725, 1.267], [1.27, 7.482, 6.839], [5.497, 3.781, 8.953], [10.021, 7.598, 4.767], [9.448, 10.406, 2.637], [10.769, 10.144, 10.324], [3.669, 9.04, 6.733], [1.516, 8.886, 4.016], [1.748, 10.642, 1.552], [4.779, 7.52, 4.092], [3.223, 10.426, 9.752], [10.304, 7.038, 9.442], [0.33, 2.716, 6.03], [9.926, 5.56, 6.474]], "Zn": [[10.319, 9.391, 4.124], [9.625, 3.999, 5.277], [3.947, 1.544, 5.209], [10.662, 0.577, 1.365], [5.509, 1.15, 2.487], [6.892, 9.102, 4.858], [6.397, 5.084, 2.096], [9.302, 6.46, 3.238], [1.376, 3.469, 7.5], [7.985, 10.554, 7.546], [7.581, 0.855, 10.477], [6.331, 6.277, 4.673], [3.652, 4.408, 5.333], [4.916, 3.572, 0.088], [1.703, 9.403, 10.548], [2.675, 0.906, 8.327], [1.194, 7.789, 2.357], [3.316, 3.498, 2.331], [3.483, 0.5, 0.648], [8.264, 2.585, 7.997], [9.152, 1.355, 3.728], [9.812, 5.3, 8.392], [1.292, 2.106, 4.346], [3.657, 7.298, 5.904], [5.19, 10.221, 7.015], [3.762, 8.732, 8.719], [9.545, 8.91, 9.526], [8.67, 3.361, 0.39], [1.892, 9.469, 6.038], [6.291, 7.328, 7.636], [5.633, 2.225, 7.799], [9.044, 7.536, 6.481], [3.693, 6.548, 0.399], [10.693, 1.169, 9.504], [3.499, 6.199, 3.234], [6.993, 4.889, 9.589], [10.072, 6.346, 0.399], [1.767, 3.957, 10.279]]}}, "run_times": ["r²SCAN response to a field in our DFT code, 4 runs (99 to 101 atoms): 25 to 32 s each on one H100."]}